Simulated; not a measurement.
{"material": "amorphous Zn₅₆Mg₂₀Sn₁₆Ga₈ oxide", "family": "amorphous oxide semiconductors", "design": {"base": "Zn", "second": "Sn", "second_percent": 16, "third": "Mg", "third_percent": 20, "fourth": "Ga", "fourth_percent": 8}, "nominal_atomic_percent": {"Ga": 3.64, "Mg": 9.09, "O": 54.55, "Sn": 7.27, "Zn": 25.45}, "method": "The learned potential PET-MAD-S 1.6 cooled 6 melts of about 99 atoms (starting temperature 2600 to 3100 K) at 58 to 200 K/ps, with its pressure corrected to DFT's, to 45% of their starting temperature, and then to 300 K in a few ps. r²SCAN+rVV10 then relaxed each glass's atoms and volume at 0 K. Springs kept the hot anions from pairing. So fast a quench leaves more disorder than a real glass has, and the composition may really crystallise or unmix. VASP then calculated the cells in r²SCAN+rVV10 at one k-point, without spin. A cell counts as relaxed if no force is over 0.15 eV/Å. A learned potential proposes how the ions follow a strain or a field, and directions in which it slides are pinned. That can leave one cell's modulus a fifth too high. The moduli are Voigt's averages, an upper bound. Neighbours are counted within 1.32 times the cation's usual distance to its three nearest anions, and their means are over the cations. The mean bond length averages each kind of bond's median. The formation energy is from the elements' crystals and molecules, whose runs had their own cutoff and k-meshes, with no correction. The electrons' responses are plain r²SCAN's. ε∞ is from our DFT code, by perturbation theory on a 3×3×3 mesh, with the cells as VASP had relaxed them. The ions' part of κ is VASP's, with Born charges from a finite field at one k-point. The spectrum is VASP's, of independent electrons on a 3×3×3 mesh, with the empty bands raised by HSE06's shift. Tauc's line is fitted where α is 30,000 to 200,000 per cm, and no gap is given where it ends well below the cells' lowest transitions. The index is at 633 nm, from our DFT code's ε∞, with that spectrum's dispersion.", "check_against_measurements": {"summary": "Against measurements on dense films and bulk glasses of oxides and oxynitrides, this method's mean error, and its root-mean-square error in a change, were: density 1% low and 5% (45 cases); Young's modulus 18% low and 21% (29 cases); index 1% high and 3% (34 cases); dielectric constant κ 3% low and 37% (76 cases); Tauc gap 13% low and 23% (31 cases, and 1 with no value). Over amorphous materials of all sorts, they were 1% high and 2% for 50 bond lengths, and 1% high and 13% for 53 coordination numbers. No formation energy or thermal conductivity was compared. Those cases had ε∞ from VASP's finite field at one k-point, so the index and κ with our DFT code's ε∞ haven't been compared with measurements.", "properties": {"density": {"bar": "met", "least_change_taken_as_resolved": "12%"}, "Young's modulus": {"bar": "missed, with an error in a change of 21% (23% among films), against a bar of 11% and 64% for predicting no change", "least_change_taken_as_resolved": "26%"}, "refractive index": {"bar": "missed, with an error in a change of 4.1% among films, against a bar of 3.5% and 19% for predicting no change", "least_change_taken_as_resolved": "7%"}, "dielectric constant κ": {"bar": "missed, with an error in a change of 37% (45% among films), against a bar of 15% and 90% for predicting no change", "least_change_taken_as_resolved": "57%"}, "mean bond length": {"bar": "missed, with an error in a change of 2.7% among films, against a bar of 2% and 22% for predicting no change", "least_change_taken_as_resolved": "4%"}, "mean coordination number": {"bar": "missed, with an error in a change of 13% (15% among films), against a bar of 10% and 69% for predicting no change", "least_change_taken_as_resolved": "17%"}}}, "density_g_per_cm3": {"mean": 5.388, "standard_error": 0.033, "cells": 6}, "youngs_modulus_gpa": {"mean": 114.056, "standard_error": 2.918, "cells": 6}, "refractive_index": {"mean": 2.031, "standard_error": 0.01, "cells": 4}, "static_dielectric_constant": {"mean": 12.768, "standard_error": 0.522, "cells": 4}, "mean_coordination": {"mean": 4.578, "standard_error": 0.019, "cells": 6}, "mean_bond_length_angstrom": {"mean": 2.0, "standard_error": 0.002, "cells": 6}, "formation_energy_ev_per_atom": {"mean": -1.883, "standard_error": 0.008, "cells": 6}, "reuss_lower_bound_on_youngs_modulus_gpa": 107.518, "neighbours": {"Ga": {"O": {"number": 4.455, "median_distance_angstrom": 1.888}}, "Mg": {"O": {"number": 4.759, "median_distance_angstrom": 2.011}}, "O": {"Ga": {"number": 0.302, "median_distance_angstrom": 1.888}, "Mg": {"number": 0.793, "median_distance_angstrom": 2.011}, "Sn": {"number": 0.744, "median_distance_angstrom": 2.065}, "Zn": {"number": 1.975, "median_distance_angstrom": 1.989}}, "Sn": {"O": {"number": 5.605, "median_distance_angstrom": 2.065}}, "Zn": {"O": {"number": 4.238, "median_distance_angstrom": 1.989}}}, "notes_on_the_results": {"remarks": ["1 of the 6 melts showed Bragg peaks at first, and ended amorphous only when cooled again, faster.", "HSE06's highest filled and lowest empty levels at Γ, which may be a defect's, lie 2.82, 2.33, 2.80, 2.64 eV apart in the cells. It puts the six levels on each side of the gap 1.23 eV further apart, on average, than r²SCAN does.", "No Tauc gap is given, since the fitted line ends below the cells' lowest transitions.", "The cells' own indices are 2.031, 2.053, 2.004, 2.038, and those cells' mean density is 5.375 g/cm³."]}, "run_times": ["r²SCAN response to a field in our DFT code, 4 runs (97 to 101 atoms): 25 to 33 s each on one H100."]}